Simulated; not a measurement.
{"property": "hyperfine couplings of a paramagnetic defect, as ESR and ENDOR would see them", "host": "polar orthorhombic HfO₂", "formula": "HfO2", "defect": "Ti on a site of Hf next to an interstitial O", "symbol": "Ti_Hf–O_i", "charge": 1, "spin_S": "1/2", "method": "Every coupling is calculated by DFT, and not measured, in the plane-wave PAW program VASP 6.6.1 (a patched build), with the tensors as in Szász, Hornos, Marsman and Gali (Phys. Rev. B 88, 075202). Each is under its method's name: the screened hybrid HSE06; DD-PBE0, an unscreened hybrid with a share of 1/ε∞ = 0.212 of exact exchange (with ε∞ from r²SCAN in our DFT code); the meta-GGA r²SCAN; or the GGA PBEsol. With less exact exchange a trapped carrier tends to spread further. The cell has 144 sites, on r²SCAN's lattice from our DFT code, with the Γ point alone, a cutoff of 400 eV and the PAW files Hf_sv, O and Ti_sv. The starting structure and the spin came from an earlier search over sites, shapes and spins, in r²SCAN and HSE06 in our DFT code. HSE06 relaxed it at that spin, aiming at forces under 0.05 eV/Å. Each method was then made self-consistent at that one structure and spin, from HSE06's orbitals. The contact term includes VASP's perturbative term for the core's polarisation at O and Ti, which VASP finds with a GGA's potential in every method. It leaves out the frozen core's polarisation at Hf. No quadrupole coupling is given for Hf, as the field gradient there depends too much on the PAW file or on spin–orbit coupling. The calculation is scalar-relativistic, with no spin–orbit coupling, and so has no g shift and no orbital term. It has no vibrations either. Nuclear spins, moments and abundances are from EasySpin's table, after Stone (IAEA INDC(NDS)-0658 and 0650).", "lab_check": "For nuclei other than transition-metal guests' own, the method passed its check against 73 measured couplings of 45 centres: HSE06's median error in a coupling's size was 7%, with 65 within 30%. DD-PBE0's was 7%, r²SCAN's 10% and PBEsol's 19%. HSE06's median error in 16 measured quadrupole couplings' sizes was 8%, and 58 of 71 centres had the point group of their source's model. Signs weren't checked, and many of the measured values were read from abstracts or from others' tables. Another 8 measured centres have no finished calculation.", "known_error": "In tests in HSE06 on a few centres, the largest coupling of the atom with the most spin changed by up to 7% in a cell twice as large (5 centres, in SiC, AlN, Si₃N₄ and HfO₂), by up to 3% with a higher cutoff and finer grids (9 centres), and by under 1% when relaxed further (10). In the first two of those tests, weaker couplings changed by up to 11% and 6%. All of those were at the Γ point. For five more centres in smaller cells of InGaZnO₄, In₂O₃ and ZnO, three of them at a mean-value point, the higher cutoff and finer grids changed none by over 4%. In narrower gaps the spin reaches further, and the errors are larger: for Se⁺ in Si, in PBEsol, 512 sites on a mesh changed the nearest Si's coupling by about 20%, and a weaker one by over a factor of two. Each PAW file was tested on a few small radicals or free ions, against all-electron X2C in PySCF in the same functional, with the coupling's operator by our own code. Each isotope below has VASP's error in a for the worst test with s-like spin, and for the worst with pure p or d spin, whose a comes from polarisation alone, where there was such a test. Those errors are percentages of the all-electron HSE06 value, and a positive one lies on the side away from zero. With p or d spin, much of r²SCAN's and PBEsol's difference from HSE06 in a is this error in the core's treatment, so b and the atoms' spins compare the functionals more fairly. The field gradients weren't tested in that way. Quadrupole couplings of B, Zn, Ga, Ge and In may be somewhat off. Searching 61 defects again, with three times the random moves, found a lower state at 7 of their 183 stable charges (4%).", "definitions": "Couplings are for H = S·A·I, with the state's whole spin S, and include the sign of the isotope's magnetic moment. The isotropic part a is the contact term. The axial part b is half of the dipolar principal value of largest size, so an axial tensor has a + 2b along its axis and a − b across it. At g = 2, 28.0 MHz splits a line by 1 mT. Vzz is the electric field gradient's principal value of largest size, and η is |Vxx − Vyy|/|Vzz|. In the methods other than HSE06, b and Vzz are from the principal values whose axes lie nearest to HSE06's. An atom's spin is the net spin, in electrons, of all the space that is nearer to it than to any other atom, so a vacancy's is shared among its neighbours. The parts by angular momentum are those within its PAW sphere, which misses much of a diffuse orbital and can take in some of a neighbour's. Places are in Å from the defect's middle. They and the axes are in the Cartesian frame of the primitive cell below. A small v is a vacancy.", "notes": ["In the search this charge was never the lowest, at any Fermi level in the gap, so it would be seen only out of equilibrium, as after light or irradiation.", "In the search for starts this host's cell held electrons even around isovalent Zr, so a weakly held electron may be partly the host's own."], "structure_in_HSE06": {"in_words": "One Ti lies 0.39 Å from a 7-fold site of Hf, with 8 O at 1.91 to 2.70 Å. One O lies 0.83 Å from a 3-fold site of O, with 1 O at 1.31 Å, 1 Ti at 2.16 Å and 1 Hf at 2.22 Å. Those two atoms are 2.16 Å apart. Of the host's other atoms, these have drawn apart: Hf–O from 2.14 to 3.04 Å.", "atoms_as_element_x_y_z_spin": ["O -0.16 -0.32 -0.91 0.50", "Ti 0.66 0.99 0.60 -0.01", "O -0.50 -0.67 0.30 0.38", "O 1.71 2.19 1.65 0.00", "O -0.85 1.80 1.55 0.00", "O 0.98 -0.11 2.23 0.02", "O 1.43 2.18 -0.82 0.00", "O 2.16 -0.11 -0.24 0.03", "Hf 0.11 -1.95 -2.38 0.00", "O 1.02 -0.24 -3.00 0.01", "O -1.29 1.94 -1.00 0.02", "O -1.64 -0.86 -2.95 0.02", "O -1.18 -3.00 -0.94 0.00", "O -3.02 -0.21 -0.38 0.01", "O 1.42 -2.77 -0.95 0.00", "Hf -2.55 0.83 -2.20 0.00"]}, "spin_on_all_atoms_by_element": {"HSE06": {"Hf": 0.0, "O": 1.02, "Ti": -0.01}, "DD-PBE0": {"Hf": 0.0, "O": 1.01, "Ti": -0.01}, "r²SCAN": {"Hf": 0.0, "O": 1.02, "Ti": -0.01}, "PBEsol": {"Hf": 0.0, "O": 1.0, "Ti": -0.01}}, "isotopes": {"¹⁷O": {"I": "5/2", "γ/2π_MHz/T": -5.774, "Q_barn": -0.0256, "natural_abundance_percent": 0.038, "tests_on_radicals": {"with s-like spin": {"all_electron_a_in_HSE06_MHz": -275, "VASP's_error_percent": {"HSE06": 3, "r²SCAN": 15, "PBEsol": 6}}, "with pure p spin": {"all_electron_a_in_HSE06_MHz": -58.8, "VASP's_error_percent": {"HSE06": 5, "r²SCAN": 69, "PBEsol": 19}}, "VASP's_error_in_b_in_HSE06_percent": 2}}, "⁴⁷Ti": {"I": "5/2", "γ/2π_MHz/T": -2.404, "Q_barn": 0.302, "natural_abundance_percent": 7.44, "tests_on_radicals": {"with pure d spin": {"all_electron_a_in_HSE06_MHz": 54.8, "VASP's_error_percent": {"HSE06": 21, "r²SCAN": -7}}, "with s-like spin": {"all_electron_a_in_HSE06_MHz": -40.1, "VASP's_error_percent": {"HSE06": -18, "r²SCAN": 28, "PBEsol": -20}}, "VASP's_error_in_b_in_HSE06_percent": 6}}, "¹⁷⁷Hf": {"I": "7/2", "γ/2π_MHz/T": 1.728, "Q_barn": 3.37, "natural_abundance_percent": 18.6, "tests_on_radicals": {"with pure d spin": "none", "with s-like spin": {"all_electron_a_in_HSE06_MHz": 511, "VASP's_error_percent": {"HSE06": 10, "r²SCAN": 10, "PBEsol": 12}}, "VASP's_error_in_b_in_HSE06_percent": -7}}}, "about_the_shells": "No symmetry was imposed on the runs. The approximate point group has those of the crystal's operations that keep the nearby atoms within 0.07 Å (0.2 Å in a flexible network, if its bonds match), and the main spins and their couplings within 15%, in HSE06 or on a mesh if one was run. Spins and tensors are averaged over it, since the supercell and its k-point often have less symmetry than the defect. Where they split like nuclei by more than that, the group found is too low. A shell is the nuclei of one element that lie about as far from the defect's middle and whose principal values match within about 5% of the largest, by symmetry or by chance. Its values are their mean, and its place, neighbours and axis are those of one of them. Only the defect's own atoms, those with the most spin and the most strongly coupled are given, and none that lies nearly as close to the defect's image in the next cell. The values are for one frozen structure, whose spin can be gathered on fewer atoms than ESR finds. A real centre that hops or tunnels between like distortions shows their average, and one on another of the host's sites may differ.", "approximate_point_group": "C1", "shells": [{"nucleus": "¹⁷O", "count": 1, "role": "the defect's own and the one with the most spin in HSE06", "place_Å": "-0.16 -0.32 -0.91", "neighbours": "1 O at 1.31 Å, 1 Ti at 2.16 Å and 1 Hf at 2.22 Å", "spin_on_each_atom": {"HSE06": 0.5, "DD-PBE0": 0.491, "r²SCAN": 0.459, "PBEsol": 0.415}, "spin_in_its_sphere_in_HSE06": {"s": 0.008, "p": 0.43}, "isotropic_a_MHz": {"HSE06": -44.4, "DD-PBE0": -39.9, "r²SCAN": -62.2, "PBEsol": -18.9}, "core's_part_of_a_in_HSE06_MHz": 75.8, "axial_b_MHz": {"HSE06": -90.0, "DD-PBE0": -88.4, "r²SCAN": -82.7, "PBEsol": -72.5}, "principal_values_in_HSE06_MHz": [-224, 48.0, 43.0], "axis_of_b_in_HSE06": "0.90 -0.42 0.14", "quadrupole_coupling_eQVzz/h_MHz": {"HSE06": -12.6, "DD-PBE0": -12.6, "r²SCAN": -12.9, "PBEsol": -12.5}, "η_in_HSE06": 0.95}, {"nucleus": "¹⁷O", "count": 1, "role": "the defect's own", "place_Å": "-0.50 -0.67 0.30", "from_the_nearest_atom_with_the_most_spin_Å": 1.31, "neighbours": "1 O at 1.31 Å, 1 Ti at 2.05 Å and 1 Hf at 2.25 Å", "spin_on_each_atom": {"HSE06": 0.384, "DD-PBE0": 0.379, "r²SCAN": 0.351, "PBEsol": 0.325}, "spin_in_its_sphere_in_HSE06": {"s": 0.006, "p": 0.322}, "isotropic_a_MHz": {"HSE06": -34.8, "DD-PBE0": -31.2, "r²SCAN": -46.2, "PBEsol": -14.6}, "core's_part_of_a_in_HSE06_MHz": 57.4, "axial_b_MHz": {"HSE06": -69.4, "DD-PBE0": -68.3, "r²SCAN": -63.0, "PBEsol": -56.1}, "principal_values_in_HSE06_MHz": [-174, 37.4, 31.7], "axis_of_b_in_HSE06": "0.87 -0.48 0.11", "quadrupole_coupling_eQVzz/h_MHz": {"HSE06": -13.6, "DD-PBE0": -13.5, "r²SCAN": -13.7, "PBEsol": -13.1}, "η_in_HSE06": 0.61}, {"nucleus": "⁴⁷Ti", "count": 1, "role": "the defect's own", "place_Å": "0.66 0.99 0.60", "from_the_nearest_atom_with_the_most_spin_Å": 2.16, "neighbours": "8 O at 1.91 to 2.70 Å", "spin_on_each_atom": {"HSE06": -0.013, "DD-PBE0": -0.012, "r²SCAN": -0.013, "PBEsol": -0.008}, "spin_in_its_sphere_in_HSE06": {"s": -0.001, "p": -0.002, "d": -0.012}, "isotropic_a_MHz": {"HSE06": 1.67, "DD-PBE0": 1.62, "r²SCAN": 2.48, "PBEsol": 1.56}, "core's_part_of_a_in_HSE06_MHz": -0.62, "axial_b_MHz": {"HSE06": 0.23, "DD-PBE0": 0.23, "r²SCAN": 0.25, "PBEsol": 0.27}, "principal_values_in_HSE06_MHz": [2.12, 1.54, 1.35], "axis_of_b_in_HSE06": "-0.38 -0.36 0.85", "quadrupole_coupling_eQVzz/h_MHz": {"HSE06": -35.1, "DD-PBE0": -35.1, "r²SCAN": -34.7, "PBEsol": -34.1}, "η_in_HSE06": 0.93}, {"nucleus": "¹⁷O", "count": 1, "place_Å": "-1.29 1.94 -1.00", "from_the_nearest_atom_with_the_most_spin_Å": 2.52, "neighbours": "3 Hf at 2.05 to 2.13 Å and 1 Ti at 2.70 Å", "spin_on_each_atom": {"HSE06": 0.022, "DD-PBE0": 0.024, "r²SCAN": 0.031, "PBEsol": 0.035}, "spin_in_its_sphere_in_HSE06": {"s": 0.001, "p": 0.02}, "isotropic_a_MHz": {"HSE06": -7.64, "DD-PBE0": -7.65, "r²SCAN": -9.79, "PBEsol": -7.93}, "core's_part_of_a_in_HSE06_MHz": 3.17, "axial_b_MHz": {"HSE06": -4.22, "DD-PBE0": -4.42, "r²SCAN": -5.5, "PBEsol": -5.78}, "principal_values_in_HSE06_MHz": [-16.1, -3.47, -3.37], "axis_of_b_in_HSE06": "-0.32 0.95 -0.01", "quadrupole_coupling_eQVzz/h_MHz": {"HSE06": -0.9, "DD-PBE0": -0.95, "r²SCAN": -1.13, "PBEsol": -1.2}, "η_in_HSE06": 0.45}, {"nucleus": "¹⁷O", "count": 1, "place_Å": "-1.64 -0.86 -2.95", "from_the_nearest_atom_with_the_most_spin_Å": 2.59, "neighbours": "3 Hf at 2.06 to 2.14 Å", "spin_on_each_atom": {"HSE06": 0.02, "DD-PBE0": 0.021, "r²SCAN": 0.027, "PBEsol": 0.032}, "spin_in_its_sphere_in_HSE06": {"s": 0.001, "p": 0.018}, "isotropic_a_MHz": {"HSE06": -5.28, "DD-PBE0": -5.18, "r²SCAN": -6.76, "PBEsol": -4.87}, "core's_part_of_a_in_HSE06_MHz": 2.84, "axial_b_MHz": {"HSE06": -3.69, "DD-PBE0": -3.86, "r²SCAN": -4.8, "PBEsol": -5.19}, "principal_values_in_HSE06_MHz": [-12.7, -1.64, -1.55], "axis_of_b_in_HSE06": "0.58 0.21 0.79", "quadrupole_coupling_eQVzz/h_MHz": {"HSE06": 2.31, "DD-PBE0": 2.27, "r²SCAN": 2.18, "PBEsol": 2.03}, "η_in_HSE06": 0.2}, {"nucleus": "¹⁷O", "count": 1, "place_Å": "2.16 -0.11 -0.24", "from_the_nearest_atom_with_the_most_spin_Å": 2.43, "neighbours": "1 Ti at 2.04 Å and 2 Hf at 2.04 to 2.17 Å", "spin_on_each_atom": {"HSE06": 0.026, "DD-PBE0": 0.028, "r²SCAN": 0.04, "PBEsol": 0.048}, "spin_in_its_sphere_in_HSE06": {"s": 0.001, "p": 0.023}, "isotropic_a_MHz": {"HSE06": -2.73, "DD-PBE0": -2.59, "r²SCAN": -5.03, "PBEsol": -2.31}, "core's_part_of_a_in_HSE06_MHz": 3.78, "axial_b_MHz": {"HSE06": -4.91, "DD-PBE0": -5.2, "r²SCAN": -6.95, "PBEsol": -7.57}, "principal_values_in_HSE06_MHz": [-12.5, 2.45, 1.9], "axis_of_b_in_HSE06": "0.81 0.16 0.56", "quadrupole_coupling_eQVzz/h_MHz": {"HSE06": -1.79, "DD-PBE0": -1.74, "r²SCAN": -1.57, "PBEsol": -1.34}, "η_in_HSE06": 0.9}, {"nucleus": "¹⁷O", "count": 1, "place_Å": "0.98 -0.11 2.23", "from_the_nearest_atom_with_the_most_spin_Å": 3.34, "neighbours": "1 Ti at 1.99 Å and 2 Hf at 2.09 to 2.12 Å", "spin_on_each_atom": {"HSE06": 0.019, "DD-PBE0": 0.021, "r²SCAN": 0.027, "PBEsol": 0.032}, "spin_in_its_sphere_in_HSE06": {"s": 0.001, "p": 0.017}, "isotropic_a_MHz": {"HSE06": -3.92, "DD-PBE0": -3.79, "r²SCAN": -5.36, "PBEsol": -3.36}, "core's_part_of_a_in_HSE06_MHz": 2.8, "axial_b_MHz": {"HSE06": -3.51, "DD-PBE0": -3.7, "r²SCAN": -4.6, "PBEsol": -5.07}, "principal_values_in_HSE06_MHz": [-10.9, -0.49, -0.34], "axis_of_b_in_HSE06": "0.40 0.45 0.80", "quadrupole_coupling_eQVzz/h_MHz": {"HSE06": -2.52, "DD-PBE0": -2.47, "r²SCAN": -2.31, "PBEsol": -2.08}, "η_in_HSE06": 0.77}, {"nucleus": "¹⁷⁷Hf", "count": 1, "place_Å": "-2.23 -1.86 -4.73", "from_the_nearest_atom_with_the_most_spin_Å": 4.61, "neighbours": "7 O at 2.03 to 2.25 Å", "spin_on_each_atom": {"HSE06": 0.001, "DD-PBE0": 0.001, "r²SCAN": 0.001, "PBEsol": 0.002}, "spin_in_its_sphere_in_HSE06": {"d": 0.001}, "isotropic_a_MHz": {"HSE06": 3.31, "DD-PBE0": 3.58, "r²SCAN": 4.7, "PBEsol": 5.39}, "axial_b_MHz": {"HSE06": 0.52, "DD-PBE0": 0.56, "r²SCAN": 0.72, "PBEsol": 0.9}, "principal_values_in_HSE06_MHz": [4.35, 2.8, 2.78], "axis_of_b_in_HSE06": "0.19 0.60 0.77"}], "agreement_between_methods": {"about": "Each is against HSE06. The overlap is 1 − Σ|s − s′|/Σ(|s| + |s′|) over all atoms, and is 1 where their spins are the same. The counts and the mean are over the shells above that have a principal value of 5 MHz or more in HSE06, and the mean is of the changes' sizes, in the principal value whose axis lies nearest to that of HSE06's largest. DD-PBE0 has nearly HSE06's share of exact exchange in this host, so their agreement is little test.", "DD-PBE0": {"overlap_of_the_atoms'_spins": 0.99, "shells_with_the_same_sign_of_a": "6 of 6", "same_strongest_shell": true, "mean_change_in_the_largest_principal_value_percent": 3}, "r²SCAN": {"overlap_of_the_atoms'_spins": 0.93, "shells_with_the_same_sign_of_a": "6 of 6", "same_strongest_shell": true, "mean_change_in_the_largest_principal_value_percent": 24}, "PBEsol": {"overlap_of_the_atoms'_spins": 0.86, "shells_with_the_same_sign_of_a": "6 of 6", "same_strongest_shell": true, "mean_change_in_the_largest_principal_value_percent": 26}}, "host_crystal": {"space_group": "Pca2_1", "primitive_cell_Å": ["0.0000 5.0301 0.0000", "0.0000 0.0000 5.0588", "5.2461 0.0000 0.0000"], "supercell_matrix": [[-2, 1, -1], [1, -2, -1], [-1, -2, 1]], "nearest_image_Å": 12.4}, "run_times": ["a rough start in PBEsol or PBEsol+U, an HSE06 relaxation, and the couplings in HSE06 and then in the three other methods, in VASP (145 atoms): 5,689 s on 16 vCPUs (Intel Xeon)."]}